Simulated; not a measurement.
{"formula": "Ti2FePt2CuAl2", "space_group": "P-4m2", "property": "magnetic moments under pressure", "method": {"name": "r²SCAN, from cells of slightly less and more volume with the shape and atoms relaxed, at 0 K", "program": "dft", "known_error": "In our tests of r²SCAN on three strongly magnetic metals, the net moment's fall with pressure was within 12% of the measured one in two of them, but three times too small in YFe₂, and in 29 crystals whose d ln m/d ln V was 1 or more, another meta-GGA found no magnetic order in half, and typically differed by a factor of two in the rest."}, "notes": ["The values leave out spin–orbit coupling.", "The remaining notes are on the crystal's structure and ground state.", "r²SCAN can give a metal moments that are too large, or that the real one lacks, and can choose the wrong order."], "values": {"log_moment_slope_with_log_volume": 1.55, "hydrostatic_bulk_modulus_GPa": 178}, "structure": {"cell": {"a": 4.306, "c": 6.102}, "sites": [["Ti", "2g", 0, 0.5, 0.2451], ["Fe", "1a", 0, 0, 0], ["Pt", "1b", 0.5, 0.5, 0], ["Pt", "1d", 0, 0, 0.5], ["Cu", "1c", 0.5, 0.5, 0.5], ["Al", "2g", 0, 0.5, 0.7509]], "relaxed_in": "r²SCAN", "starting_structure": "a calculated one from the Open Quantum Materials Database"}, "ground_state": {"method": "r²SCAN", "program": "dft", "energy_above_hull_meV_per_atom": 0, "magnetic_order": "antiferromagnetic"}, "notes_on_the_results": {"notes": ["With 2% less and more volume (steps of 0.02 in ln V), and the shape and atoms relaxed, in the same magnetic order, the pressure changes by +3.73 and −3.40 GPa, which is a bulk modulus of 178 GPa. Each 1% of volume changes a by 0.33% and c by 0.34%.", "The integral of the spin density's size, which is 0.35 μB per atom, changes by −3.09% when squeezed and by +3.10% when stretched, so d ln m/d ln V is 1.55."]}, "run_times": {"this_property": ["r²SCAN relaxation in a fixed cell, 5 runs (16 atoms, 392 k-points, spin-polarised): from 31 s (2 steps) to 67 s (3 steps) on 16 vCPUs (AMD EPYC), summing to 3.2 min."]}}